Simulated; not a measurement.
{"property": "capture of carriers at a defect's level", "host": "α-quartz SiO₂", "formula": "SiO2", "space_group": "P3_221", "defect": "Al on a site of Si next to Zr on a site of Si", "symbol": "Al_Si–Zr_Si", "level": "(+1/0)", "method": "Every value is calculated by DFT, and not measured, in our plane-wave PAW DFT code. Each is under its method's name: the screened hybrid HSE06; DD-r²SCAN, which is r²SCAN with a share of 1/ε∞ = 0.417 of unscreened exact exchange; the middle-range hybrid HISS; or plain r²SCAN, whose gap is too narrow. The cell has 144 sites, on r²SCAN's lattice, with one mean-value k-point and smooth cutoffs centred on 510 eV (HSE06 and HISS) and 540 eV (DD-r²SCAN and r²SCAN). Each charge's start came from a search of many sites, shapes and spins in r²SCAN and HSE06, on an earlier build. HSE06 relaxed those starts. To find two states that a downhill path joins, one charge's structure is then given the other charge and relaxed. Each method relaxed both states at those spins, and followed each along the line through the minima, with closed shells kept unpolarised. Lower electronic states were searched for at both minima's structures, and not at the other points. The points take a looser SCF tolerance than the default, which moved a test's energy by under 0.2 meV. Where the carrier leaves its orbital on the defect, the difference of the two curves is extended as a straight line. Levels have Kumagai and Oba's correction (Phys. Rev. B 89, 195205), and count from that method's own band edges. The ions beyond the cell are added, as a second vibration that a point charge displaces, to the relaxation energies, Huang–Rhys factors, light, barriers and cross-sections. Cross-sections follow Alkauskas, Yan and Van de Walle (Phys. Rev. B 90, 075202), on each method's anharmonic curves. All take HSE06's electron–phonon coupling with the bands within 26 meV of the edge, uncorrected for the cell's charge, and a point charge's Sommerfeld factor at HSE06's harmonic mean mass. That analysis is by our own code. There is no spin–orbit coupling, dispersion term, vibrational entropy or narrowing of the gap by vibrations.", "lab_check": {"result": "This kind missed most of the marks that were set before it was compared with measurements. Only its levels passed. The figures are HSE06's, mostly for Si, Ge and GaN, and no gate oxide or silicon nitride was checked.", "levels": "Passed in HSE06 and DD-r²SCAN, and missed in the other two. 55 of 57 were found, and missed by 0.13 eV on average (10% of the gap), and by up to 0.67. DD-r²SCAN's missed by 0.13, HISS's by 0.18 and r²SCAN's by 0.28. Differences within a host missed by 0.14 eV, which is 90% of their mean size, though those over 0.2 eV had the right sign in 93% of pairs. The only three in oxides (Ga₂O₃ and ZnO) were all about 0.4 eV too shallow (34 to 71% of their depth). HSE06's gaps of GaN and AlN are 8% too narrow, and the other hybrids' 5 to 16% too wide. Oxides' gaps may be further off.", "relaxation_energies": "Missed. 20 were too large by 0.17 eV on average (53% of the measured mean), as an offset and not a factor, and the other hybrids' were larger still. In GaN about 0.07 eV of that comes from how the measured ones are defined. Changes within a host were good to 28%, and those over 0.1 eV had the right sign in 96% of pairs. Ten phonon energies were 37% too low, largely as they leave out the ions beyond the cell.", "light": "Missed. All 16 energies were too low, by 0.45 eV on average (17%; DD-r²SCAN's missed by 12% and HISS's by 11%) and by up to 1.3 in ZnO, though changes over 0.2 eV within a host all had the right sign. Ten widths in GaN were within 11% on average, but their order was unreliable.", "cross_sections": "Missed badly. 30 of 44 got a value. The 16 that release under three times their relaxation energy were off by a median factor of 10, and by up to 10⁵. The other 14 were off by a median factor of about 6,000, and by up to 10¹⁰ or more, nearly all too low, as were all 7 at attractive centres.", "barriers": "Missed. The cross-sections' own had a value for only 11, which missed by 0.02 eV on average, or as much as their size. Of the 16 classical barriers on the curves, 8 were under 0.1 eV, and the rest were 0.12 to 2.3 eV. So a high barrier or a small cross-section here doesn't show that the real capture is slow."}, "known_error": "A random sample, of 69 levels of 25 defects, was repeated in HSE06 in a cell about twice as large, at one k-point. In gaps over 2 eV the levels moved by 0.3% of the gap on average, the relaxation energies by 1.5% of their mean and the barriers by 5% of theirs. In narrower gaps those were 1.3%, 7% and 27%, the last mostly in a few cases. Cross-sections typically moved under twofold, but at worst by over 10⁵ (in Ge). By the later, fuller set of those repeats, about one in nine distances between the minima, and one in seven Huang–Rhys factors, moved by 10% or more. Searching 26 crossings in all coordinates changed their barriers by about 20% of their mean, and lowered 5 by over 0.1 eV. In a small cell, VASP's HSE06 repeated 172 sums of the two relaxation energies to 0.3% of their mean in the wider gaps, and to 0.5% in the narrower. In one more it ended in another electronic state, and was 55% higher. A barrier that rests on an extended curve is rough. Searching 61 defects again, with three times the random moves, found a lower state at 7 of their 183 stable charges (4%).", "definitions": "Q is the mass-weighted distance along the straight line from the higher charge's minimum (x = 0) to the lower's (x = 1). A charge's relaxation energy is its energy at the other's structure above its own minimum. Its phonon energy is from the cell's curvature along Q about that minimum, and its Huang–Rhys factor counts the phonons in its relaxation. A barrier on the curves is the least classical energy at which the two states meet, with the carrier at its band's edge. Tunnelling or a crossing off the line can make a real activation energy far lower, and a repulsive centre's field adds to it. Marcus's is (released − λ)²/4λ, for the mean relaxation energy λ, where the two are within twofold. A capture is inverted if it releases more than the final charge's relaxation energy. Light's energies are vertical ones, between the level and that band's edge. They're given where they lie in the gap and both charges keep the carrier on the defect, and don't show that it glows. A width is at half height, for a Gaussian. It takes one vibration along the line for all those in the cell, and so is narrower than they would give wherever soft and stiff ones both take part. A cross-section is for direct capture by many phonons alone, into one final structure, and is the coefficient over √(3kT/m), with the density-of-states mass. It leaves out capture through excited or hydrogen-like states, other vibrations, Auger capture and light, so a real one can be far larger. The carrier is taken to be in its band, though many oxides trap holes by themselves. A host's atom between the sites, with an empty site beside it, has sometimes just swung aside by about 1 Å, with its bonds whole. A small v is a vacancy.", "notes_with_values_in_HSE06_unless_they_name_another_method": ["Some of these results are doubtful; see the notes after them."], "band_gap_eV": {"HSE06": 7.82, "DD-r²SCAN": 10.58, "HISS": 8.97, "r²SCAN": 6.61}, "level_above_valence_band_eV": {"HSE06": 0.11, "DD-r²SCAN": 1.75, "HISS": 0.62}, "distance_between_the_minima_u½Å": {"HSE06": 3.45, "DD-r²SCAN": 3.71, "HISS": 3.77}, "longest_move_of_an_atom_Å": {"HSE06": 0.27, "DD-r²SCAN": 0.4, "HISS": 0.43}, "part_of_each_relaxation_energy_from_ions_beyond_the_cell_eV": 0.33, "states": [{"charge": 1, "net_spin_μB": 2, "structure_in_HSE06": "One Al lies 0.66 Å from a 4-fold site of Si, with 4 O at 1.66 to 1.79 Å. One Zr lies 0.36 Å from a 4-fold site of Si, with 4 O at 1.90 to 2.09 Å. Those two atoms are 3.44 Å apart.", "relaxation_is_a_rough_one_from_an_extended_curve_in": "HSE06 and HISS", "relaxation_energy_eV": {"HSE06": 1.01, "DD-r²SCAN": 1.53, "HISS": 1.4}, "phonon_energy_meV": {"HSE06": 24, "DD-r²SCAN": 28, "HISS": 27}, "Huang_Rhys_factor": {"HSE06": 30.0, "DD-r²SCAN": 46.0, "HISS": 43.0}}, {"charge": 0, "net_spin_μB": 1, "structure_in_HSE06": "One Al lies 0.49 Å from a 4-fold site of Si, with 4 O at 1.69 to 1.80 Å. One Zr lies 0.30 Å from a 4-fold site of Si, with 4 O at 1.90 to 2.03 Å. Those two atoms are 3.35 Å apart.", "relaxation_energy_eV": {"HSE06": 1.29, "DD-r²SCAN": 1.6, "HISS": 1.48}, "phonon_energy_meV": {"HSE06": 26, "DD-r²SCAN": 30, "HISS": 28}, "Huang_Rhys_factor": {"HSE06": 39.0, "DD-r²SCAN": 45.0, "HISS": 43.0}}], "electron_capture": {"reaction": "Al_Si–Zr_Si(+1) + e⁻ → Al_Si–Zr_Si(0)", "centre": "attractive", "energy_released_eV": {"HSE06": 7.71, "DD-r²SCAN": 8.83, "HISS": 8.35}, "barrier_rests_on_an_extended_curve_in": "HSE06, DD-r²SCAN and HISS", "barrier_on_the_curves_eV": {"HSE06": "over 2.5", "DD-r²SCAN": "over 2.5", "HISS": "over 2.5"}, "Marcus's_barrier_eV": {"HSE06": "over 2.5", "DD-r²SCAN": "over 2.5", "HISS": "over 2.5"}, "emitted_light_eV": {"HSE06": 6.42, "DD-r²SCAN": 7.23, "HISS": 6.87}, "its_width_at_0_K_eV": {"HSE06": 0.61, "DD-r²SCAN": 0.61, "HISS": 0.6}, "absorbed_light_that_frees_the_carrier_eV": {"DD-r²SCAN": 10.36}, "doubts_on_the_cross_section": "In HSE06 the capture releases over three times its relaxation energy, where one vibration gives far too little, and other routes usually take over. An attractive centre often captures much faster through its hydrogen-like states.", "direct_multiphonon_cross_section_at_300_K_cm²": {"HSE06": "under 1e-24"}, "in_HSE06": {"coupling_eV_per_u½Å": 0.0064, "coupling_taken_at": "Al_Si–Zr_Si(+1)", "Sommerfeld_factor_at_300_K": 25.0}}, "hole_capture": {"reaction": "Al_Si–Zr_Si(0) + h⁺ → Al_Si–Zr_Si(+1)", "centre": "neutral", "energy_released_eV": {"HSE06": 0.11, "DD-r²SCAN": 1.75, "HISS": 0.62}, "barrier_rests_on_an_extended_curve_in": "HSE06 and DD-r²SCAN", "barrier_on_the_curves_eV": {"DD-r²SCAN": 0.01}, "Marcus's_barrier_eV": {"HSE06": 0.23, "DD-r²SCAN": 0.01, "HISS": 0.12}, "emitted_light_eV": {"DD-r²SCAN": 0.22}, "absorbed_light_that_frees_the_carrier_eV": {"HSE06": 1.4, "DD-r²SCAN": 3.35, "HISS": 2.1}, "direct_multiphonon_cross_section_at_300_K_cm²": {"HSE06": 4.4e-19}, "in_HSE06": {"coupling_eV_per_u½Å": 0.0049, "coupling_taken_at": "Al_Si–Zr_Si(+1)", "Sommerfeld_factor_at_300_K": 1.0, "coefficient_at_300_K_cm³_per_s": 2.5e-12, "cross_section_cm²": {"150 K": 7.7e-21, "450 K": 2.3e-18}, "its_activation_energy_near_300_K_eV": 0.12}}, "agreement_between_methods": {"the_level_lies": {"in the gap's lower half": "HSE06, DD-r²SCAN and HISS"}, "the_lower_barrier_on_the_curves_is": {"the hole's": "HSE06, DD-r²SCAN and HISS"}, "the_electron's_capture_is": {"inverted": "HSE06, DD-r²SCAN and HISS"}, "the_hole's_capture_is": {"not inverted": "HSE06 and HISS", "inverted": "DD-r²SCAN"}, "range_of_λ_among_the_hybrids_as_percent_of_its_mean": 30}, "atoms_in_HSE06": {"orbital_that_takes_the_carrier": "By Löwdin's projections at x = 0.5 and one k-point, which can make like atoms differ, it has 27% on O3 (mostly p), 27% on O2 (mostly p), 17% on O4 (mostly p) and 5% on O8 (mostly p), and 4% on the half of the atoms that is furthest from the defect.", "bonds_and_near_distances_that_change_most_Å_from_+1_to_0": ["O2–O4 2.30 → 2.69", "O2–Si2 1.649 → 1.592", "Si1–O3 1.663 → 1.609", "O4–Zr1 2.085 → 2.034", "O1–Al1 1.663 → 1.701", "O3–Al1 1.757 → 1.728", "O9–Si2 1.596 → 1.623"], "columns": "atom | place at x = 0, in Å from the defect's middle | move to x = 1, in Å | moments at x = 0 and 1, in μB | Bader charges likewise", "nearest_atoms": ["Al1 | -0.31 1.33 1.05 | -0.09 -0.06 -0.21 | 0.02 0.01 | 2.58 2.58", "Zr1 | 0.31 -1.33 -1.05 | 0.06 -0.08 0.02 | 0.03 0.02 | 2.70 2.69", "O1 | 1.31 1.21 1.38 | -0.06 -0.14 -0.20 | 0.01 0.00 | -1.67 -1.68", "O2 | -0.95 2.41 -0.12 | 0.03 0.23 0.12 | 0.44 0.02 | -1.30 -1.67", "O3 | -1.39 0.46 2.12 | 0.05 -0.02 -0.10 | 0.56 0.22 | -1.18 -1.50", "O4 | -0.88 0.11 -0.13 | -0.05 -0.15 -0.16 | 0.72 0.66 | -0.96 -0.97", "O5 | -0.55 -2.81 -1.87 | -0.01 -0.04 0.01 | 0.01 0.00 | -1.47 -1.48", "O6 | 1.48 -0.69 -2.41 | 0.02 -0.02 0.00 | 0.01 0.00 | -1.47 -1.48", "O7 | 1.51 -2.11 0.21 | 0.06 -0.03 0.05 | 0.01 0.01 | -1.46 -1.47", "Si1 | -2.99 0.58 2.56 | 0.13 0.00 -0.04 | 0.02 0.01 | 3.34 3.34", "Si2 | -1.98 2.94 -1.30 | 0.07 0.04 0.10 | 0.01 0.00 | 3.35 3.34", "O8 | -2.86 1.69 3.71 | -0.01 0.01 -0.03 | 0.08 0.02 | -1.62 -1.66", "O9 | -2.86 1.72 -1.83 | 0.07 0.01 0.08 | 0.01 0.00 | -1.66 -1.67"]}, "curves_in_HSE06": {"columns": "x | Q in u½Å | the cell's energy in eV above its own minimum, of Al_Si–Zr_Si(+1) | of Al_Si–Zr_Si(0). Brackets mark a point that the curve leaves out, as one charge's electrons are changing their state there or before it, and a dash one that wasn't obtained.", "points": ["-1.48 | -5.08 | 2.606 | –", "-1.12 | -3.85 | 1.416 | (4.243)", "-0.77 | -2.65 | 0.626 | 2.927", "-0.44 | -1.51 | 0.189 | 1.947", "0.00 | 0.00 | 0.000 | 0.954", "0.25 | 0.86 | 0.048 | 0.539", "0.50 | 1.72 | 0.166 | 0.241", "0.75 | 2.58 | (0.287) | 0.060", "1.00 | 3.45 | (0.354) | 0.000", "1.38 | 4.76 | (0.537) | 0.143", "1.78 | 6.12 | – | 0.608", "2.17 | 7.48 | – | 1.406", "2.58 | 8.89 | – | 2.598"]}, "host_crystal": {"primitive_cell_Å": ["4.9192 0.0000 0.0000", "-2.4596 4.2602 0.0000", "0.0000 0.0000 5.4160"], "supercell_matrix": [[-2, 1, 0], [-2, -3, 0], [2, 1, 2]], "nearest_image_Å": 13, "means_over_directions_in_r²SCAN": {"optical_permittivity": 2.4, "static_permittivity": 4.5, "mean_longitudinal_optical_phonon_meV": 124}, "masses_of_one_band_and_valley_in_HSE06": {"electron": {"density_of_states": 0.49, "harmonic_mean": 0.49}, "hole": {"density_of_states": 4.2, "harmonic_mean": 3.0}}}, "notes_on_the_results": {"notes_with_values_in_HSE06_unless_they_name_another_method": ["This Al_Si–Zr_Si(+1) lies 0.08 eV above the lowest that was found at that charge, and so is metastable. The level between the two charges' lowest states is at 0.19 eV from the valence band's edge.", "The search for starts, in HSE06 or r²SCAN, met a state well under its own lowest Al_Si–Zr_Si(+1), at this charge or another, in which the host had rearranged further or another defect had formed. That state wasn't taken as a start.", "In DD-r²SCAN and HISS an atom ended over 0.25 Å from its start, so the values are for another structure than HSE06's.", "In DD-r²SCAN and HISS the carrier moves to other atoms on the way to the conduction band, and the curves follow it. Its first orbital might give a lower barrier.", "In DD-r²SCAN and HISS a second electron changes its orbital between the two states, so a real capture probably passes through an excited state.", "In r²SCAN a carrier spread over the cell on relaxing, so there are no values.", "A level that involves a strongly relaxed state can depend on the cell. "]}, "run_times": ["HSE06 relaxation and search for lower electronic states in our DFT code, 4 runs (144 atoms): 23 to 44 s each on one H100.", "HSE06 in our DFT code: both charges' relaxations, the points of both curves, and the searches for lower electronic states (144 atoms): 180 s on one H100.", "HSE06 relaxation of the perfect supercell, and band edges in the primitive cell, in our DFT code (144 atoms): 15 s on one H200.", "HSE06 electron–phonon couplings with the band edges in our DFT code (144 atoms): 81 s on one H100.", "DD-r²SCAN in our DFT code: both charges' relaxations, the points of both curves, and the searches for lower electronic states (144 atoms): 329 s on one H100.", "DD-r²SCAN relaxation of the perfect supercell, and band edges in the primitive cell, in our DFT code (144 atoms): 14 s on one H200.", "HISS in our DFT code: both charges' relaxations, the points of both curves, and the searches for lower electronic states (144 atoms): 275 s on one H100.", "HISS relaxation of the perfect supercell, and band edges in the primitive cell, in our DFT code (144 atoms): 24 s on one H200.", "r²SCAN in our DFT code: both charges' relaxations, the points of both curves, and the searches for lower electronic states (144 atoms): 827 s on 32 vCPUs (AMD EPYC 9755).", "r²SCAN relaxation of the perfect supercell, and band edges in the primitive cell, in our DFT code (144 atoms): 10 s on 32 vCPUs (AMD EPYC)."]}